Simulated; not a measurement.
{"material": "amorphous Al₅₃Ca₂₉Si₁₈ oxide", "family": "silicate glasses and oxynitrides", "design": {"base": "Al", "second": "Si", "second_percent": 18, "third": "Ca", "third_percent": 29, "fourth": null, "fourth_percent": 0, "nitrogen": 0}, "nominal_atomic_percent": {"Al": 21.68, "Ca": 11.86, "O": 59.1, "Si": 7.36}, "method": "One cell of this glass, which learned potentials quenched from the melt and DFT then relaxed. One cell's values scatter about the glass's. Springs kept the hot anions from pairing. So fast a quench leaves more disorder than a real glass has, and the composition may really crystallise or unmix. VASP then calculated the cells in r²SCAN+rVV10 at one k-point, without spin. A cell counts as relaxed if no force is over 0.15 eV/Å. A learned potential proposes how the ions follow a strain or a field, and directions in which it slides are pinned. That can leave one cell's modulus a fifth too high. The moduli are Voigt's averages, an upper bound. Neighbours are counted within 1.32 times the cation's usual distance to its three nearest anions, and their means are over the cations. The mean bond length averages each kind of bond's median. The formation energy is from the elements' crystals and molecules, whose runs had their own cutoff and k-meshes, with no correction. The electrons' responses are plain r²SCAN's. The spectrum is of independent electrons on a finer mesh, with the empty bands raised by HSE06's shift. Tauc's line is fitted where α is 30,000 to 200,000 per cm, and no gap is given where it ends well below the cells' lowest transitions. The index is at 633 nm, from ε∞ in a finite field, with that spectrum's dispersion.", "check_against_measurements": {"summary": "Against measurements on dense films and bulk glasses of oxides and oxynitrides, this method's mean error, and its root-mean-square error in a change, were: density 1% low and 5% (45 cases); Young's modulus 18% low and 21% (29 cases); index 1% high and 3% (34 cases); dielectric constant κ 3% low and 37% (76 cases); Tauc gap 13% low and 23% (31 cases, and 1 with no value). Over amorphous materials of all sorts, they were 1% high and 2% for 50 bond lengths, and 1% high and 13% for 53 coordination numbers. No formation energy or thermal conductivity was compared.", "properties": {"density": {"bar": "met", "least_change_taken_as_resolved": "12%"}, "Young's modulus": {"bar": "missed, with an error in a change of 21% (23% among films), against a bar of 11% and 64% for predicting no change", "least_change_taken_as_resolved": "26%"}, "refractive index": {"bar": "missed, with an error in a change of 4.1% among films, against a bar of 3.5% and 19% for predicting no change", "least_change_taken_as_resolved": "7%"}, "dielectric constant κ": {"bar": "missed, with an error in a change of 37% (45% among films), against a bar of 15% and 90% for predicting no change", "least_change_taken_as_resolved": "45%"}, "Tauc gap": {"bar": "missed, with an error in a change of 23%, against a bar of 9% and 39% for predicting no change", "least_change_taken_as_resolved": "26%"}, "mean bond length": {"bar": "missed, with an error in a change of 2.7% among films, against a bar of 2% and 22% for predicting no change", "least_change_taken_as_resolved": "4%"}, "mean coordination number": {"bar": "missed, with an error in a change of 13% (15% among films), against a bar of 10% and 69% for predicting no change", "least_change_taken_as_resolved": "17%"}}}, "atoms_in_the_cell": {"Al": 22, "Ca": 12, "O": 61, "Si": 8}, "density_g_per_cm3": 2.89, "youngs_modulus_gpa": 95.608, "mean_coordination": 4.714, "mean_bond_length_angstrom": 1.979, "formation_energy_ev_per_atom": -3.229, "bulk_modulus_gpa": 82.014, "shear_modulus_gpa": 36.612, "failures": [], "structure_from_the_learned_potential": {"cubic_cell_side_angstrom": 10.951, "positions_angstrom": {"Al": [[2.935, 3.462, 2.905], [10.034, 3.295, 9.616], [8.802, 0.141, 1.028], [10.893, 2.457, 1.823], [8.629, 2.287, 3.374], [8.81, 9.126, 3.377], [4.417, 6.43, 2.813], [6.004, 0.088, 10.195], [10.025, 6.401, 2.937], [4.616, 2.716, 8.977], [6.248, 6.544, 0.681], [6.399, 7.66, 5.169], [0.313, 3.053, 5.012], [5.308, 5.679, 8.859], [7.3, 5.082, 4.009], [10.45, 8.184, 0.535], [0.002, 9.868, 8.949], [0.83, 10.767, 0.486], [3.685, 7.43, 6.541], [3.205, 3.952, 10.688], [5.111, 8.663, 10.632], [0.772, 4.681, 0.811]], "Ca": [[5.992, 3.403, 1.365], [0.38, 7.95, 5.62], [1.522, 1.717, 8.056], [1.863, 6.975, 9.184], [9.65, 0.174, 6.03], [6.768, 2.273, 6.106], [4.225, 4.396, 5.948], [1.276, 0.105, 3.885], [3.509, 1.012, 0.95], [5.168, 10.521, 6.91], [5.881, 9.881, 2.629], [7.785, 8.087, 8.863]], "O": [[2.08, 9.5, 5.262], [5.202, 0.83, 5.005], [8.327, 1.409, 4.816], [0.584, 1.503, 5.749], [0.909, 1.033, 1.694], [3.045, 5.348, 3.128], [5.905, 9.557, 9.181], [1.134, 7.511, 1.108], [5.061, 5.587, 1.463], [5.526, 1.726, 10.067], [1.982, 5.176, 10.652], [4.964, 10.327, 0.439], [10.948, 3.185, 0.152], [6.145, 8.195, 1.104], [0.136, 3.885, 8.349], [7.172, 4.575, 5.727], [0.645, 6.302, 7.277], [2.692, 8.453, 7.549], [4.605, 3.321, 3.953], [4.708, 4.353, 9.822], [3.431, 8.032, 10.727], [3.003, 1.583, 3.37], [2.176, 9.879, 1.222], [5.783, 6.28, 4.083], [4.165, 6.122, 7.622], [2.948, 2.547, 9.614], [7.436, 3.57, 3.152], [7.27, 0.697, 7.756], [9.076, 7.208, 10.666], [2.765, 6.474, 5.369], [1.895, 3.988, 4.778], [9.703, 7.989, 2.262], [0.549, 9.9, 7.278], [3.559, 7.935, 2.436], [10.355, 2.77, 3.524], [7.296, 8.767, 4.231], [4.974, 8.401, 5.878], [6.731, 4.99, 8.191], [0.887, 0.215, 9.74], [10.173, 10.034, 0.601], [5.894, 6.969, 9.904], [9.12, 1.749, 1.667], [9.219, 10.126, 8.544], [8.036, 10.284, 2.295], [10.412, 4.257, 5.871], [8.974, 4.571, 10.046], [7.561, 5.472, 1.025], [1.275, 3.748, 2.188], [7.233, 7.096, 6.645], [0.232, 8.401, 9.795], [0.565, 6.305, 3.904], [10.111, 9.595, 4.484], [9.118, 5.649, 7.521], [5.397, 1.265, 2.397], [3.669, 3.253, 1.267], [8.682, 6.084, 3.926], [3.014, 0.129, 7.331], [4.82, 2.777, 7.284], [9.402, 1.804, 8.964], [10.195, 5.492, 1.34], [7.803, 0.267, 10.443]], "Si": [[1.939, 5.58, 4.311], [2.15, 9.84, 6.832], [10.623, 5.028, 7.254], [7.606, 5.531, 6.977], [8.399, 0.561, 8.887], [2.572, 8.28, 1.167], [8.927, 5.671, 0.221], [4.629, 1.671, 3.77]]}}, "structure_relaxed_by_dft": {"cubic_cell_side_angstrom": 10.934, "positions_angstrom": {"Al": [[2.926, 3.458, 2.906], [10.042, 3.285, 9.592], [8.784, 0.147, 1.022], [10.869, 2.462, 1.821], [8.605, 2.275, 3.365], [8.796, 9.121, 3.372], [4.408, 6.421, 2.812], [5.994, 0.09, 10.18], [9.994, 6.391, 2.935], [4.612, 2.711, 8.963], [6.235, 6.528, 0.687], [6.388, 7.649, 5.157], [0.318, 3.043, 4.999], [5.297, 5.67, 8.85], [7.267, 5.06, 4.002], [10.424, 8.171, 0.534], [0.004, 9.845, 8.93], [0.824, 10.753, 0.488], [3.68, 7.42, 6.531], [3.195, 3.944, 10.674], [5.102, 8.646, 10.621], [0.77, 4.689, 0.819]], "Ca": [[5.976, 3.382, 1.343], [0.403, 7.958, 5.594], [1.536, 1.711, 8.039], [1.869, 6.966, 9.166], [9.656, 0.184, 6.018], [6.746, 2.26, 6.087], [4.204, 4.392, 5.929], [1.28, 0.097, 3.863], [3.497, 1.004, 0.944], [5.172, 10.497, 6.903], [5.872, 9.88, 2.636], [7.774, 8.06, 8.843]], "O": [[2.106, 9.503, 5.251], [5.194, 0.819, 5.0], [8.312, 1.393, 4.809], [0.605, 1.497, 5.735], [0.902, 1.037, 1.695], [3.041, 5.339, 3.128], [5.904, 9.538, 9.174], [1.121, 7.497, 1.121], [5.049, 5.568, 1.469], [5.526, 1.734, 10.064], [1.978, 5.173, 10.638], [4.951, 10.31, 0.439], [0.007, 3.187, 0.154], [6.126, 8.176, 1.125], [0.161, 3.878, 8.324], [7.148, 4.558, 5.722], [0.654, 6.305, 7.255], [2.694, 8.447, 7.542], [4.599, 3.317, 3.95], [4.699, 4.344, 9.812], [3.42, 8.019, 10.715], [2.996, 1.582, 3.365], [2.168, 9.867, 1.228], [5.767, 6.266, 4.083], [4.158, 6.113, 7.611], [2.948, 2.535, 9.603], [7.404, 3.548, 3.148], [7.245, 0.702, 7.752], [9.044, 7.202, 10.654], [2.75, 6.474, 5.365], [1.895, 3.977, 4.772], [9.675, 7.979, 2.257], [0.559, 9.901, 7.261], [3.545, 7.923, 2.446], [10.328, 2.762, 3.521], [7.286, 8.759, 4.225], [4.967, 8.39, 5.868], [6.73, 4.992, 8.197], [0.889, 0.21, 9.723], [10.15, 10.018, 0.596], [5.874, 6.962, 9.897], [9.1, 1.757, 1.652], [9.203, 10.1, 8.516], [8.021, 10.28, 2.295], [10.401, 4.249, 5.852], [8.986, 4.569, 10.008], [7.538, 5.436, 1.004], [1.266, 3.752, 2.197], [7.223, 7.083, 6.629], [0.231, 8.379, 9.78], [0.552, 6.295, 3.898], [10.105, 9.581, 4.473], [9.112, 5.639, 7.503], [5.391, 1.263, 2.388], [3.657, 3.243, 1.268], [8.646, 6.062, 3.913], [3.032, 0.136, 7.34], [4.8, 2.787, 7.268], [9.407, 1.793, 8.94], [10.169, 5.485, 1.34], [7.794, 0.268, 10.424]], "Si": [[1.93, 5.574, 4.305], [2.161, 9.837, 6.825], [10.619, 5.026, 7.234], [7.596, 5.518, 6.967], [8.389, 0.556, 8.868], [2.562, 8.267, 1.173], [8.909, 5.656, 0.213], [4.621, 1.667, 3.766]]}}, "run_times": ["melt and quench on the learned potential PET-MAD-S 1.6 (with VASP's single points, to correct its pressure), 6 runs (100 to 103 atoms): 5,987 to 9,969 s each on 4 vCPUs (AMD EPYC).", "r²SCAN+rVV10 relaxation in VASP, 6 runs (100 to 103 atoms): 348 to 659 s each on 16 vCPUs (AMD EPYC, Intel Xeon).", "r²SCAN response to a field in VASP, 4 runs (100 to 103 atoms): 1,332 to 3,931 s each on 16 vCPUs (AMD EPYC).", "r²SCAN+rVV10 force constants in VASP, 4 runs (100 to 103 atoms): 537 to 969 s each on 16 vCPUs (AMD EPYC).", "r²SCAN+rVV10 elastic constants in VASP, 5 runs (100 to 103 atoms): 843 to 1,087 s each on 16 vCPUs (AMD EPYC, Intel Xeon).", "HSE06 levels in VASP, 4 runs (100 to 103 atoms): 160 to 256 s each on 16 vCPUs (AMD EPYC).", "r²SCAN optical spectrum in VASP, 4 runs (100 to 103 atoms): 427 to 1,326 s each on 16 vCPUs (AMD EPYC, Intel Xeon).", "r²SCAN+rVV10 elastic constants in VASP, with no result: 729 s on 16 vCPUs (Intel Xeon)."]}